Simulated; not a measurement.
{"formula": "CaLaIn2", "space_group": "P4/mmm", "property": "optical response and colour of a metal", "method": {"name": "r²SCAN", "program": "dft", "known_error": "In our tests on 21 metals, its reflectance near 633 nm missed the measured one by 4 percentage points in the median, but by 19 to 28 in copper, TiN and AuAl₂, and in an earlier test by 38 in VN."}, "notes": ["The spectrum is that of independent particles, without local fields or spin–orbit coupling. The free electrons' damping isn't calculated, but taken as 0.1 eV. The transitions between bands are smeared by 0.1 eV, and their lifetimes, which would smooth peaks and dips, are left out.", "A reflectance is a flat surface's at normal incidence, and the colour is that of its mirror reflection in daylight. They and ε are means over polarisations. The film is free-standing and has that mean ε, and the sunlight is AM1.5G. The sphere is far smaller than the wavelength, and a value for a range is a mean over photon energy.", "r²SCAN misplaces the f levels of La, so the transitions from or to them are unreliable.", "The lowest plasmon is taken as the first energy at which ε₁ rises through zero with an ε₂ under 2, or under 5 if that zero is sharp. The strongest peak of energy loss can lie far higher. Over 8 eV ε₁ often grazes zero, so the plasmon can be many eV wide, and another zero could have counted. Its energy hasn't been tested against measurement."], "structure": {"cell": {"a": 3.862, "c": 7.937}, "sites": [["Ca", "1a", 0, 0, 0], ["La", "1b", 0, 0, 0.5], ["In", "2h", 0.5, 0.5, 0.2359]], "relaxed_in": "r²SCAN", "starting_structure": "a calculated one from the Alexandria database"}, "values": {"unscreened_plasma_energy_of_free_electrons_eV": 4.22, "least_unscreened_plasma_energy_over_polarisations_eV": 4.14, "polarisation_of_plasmon_and_onset": "none, as they are those of the mean ε", "lowest_plasmon_eV": 10.26, "interband_onset_eV": null, "reflectance_percent": {"450 nm": 62, "550 nm": 61, "633 nm": 63, "650 nm": 63}, "permittivity_at_633_nm": {"ε1": -7.6, "ε2": 24}, "interband_ε2": {"0.5 eV": 22, "0.75 eV": 23, "1 eV": 27, "1.25 eV": 32, "1.5 eV": 30, "2 eV": 22, "3 eV": 8.3, "5 eV": 4.6}, "plasmonic_quality_−ε1/ε2_at_633_nm": 0.32, "colour_CIELAB": {"L*": 83, "a*": 1, "b*": 0, "C*": 1}, "sunlight_absorbed_by_an_opaque_piece_percent": 39, "daylight_through_a_10_nm_film_percent": 23, "width_of_hyperbolic_range_eV": 0.0, "absorption_of_a_small_sphere_in_water_um2_per_um3": {"400 to 700 nm": 18, "700 to 1350 nm": 4.7}, "mean_interband_ε2_from_800_to_2500_nm": 27}, "ground_state": {"method": "r²SCAN", "program": "dft", "energy_above_hull_meV_per_atom": 13, "magnetic_order": "none"}, "notes_on_the_results": {"notes": ["The free electrons' plasma energy is 4.22 eV (4.1 across c and 4.4 along c). The mean ε₁ first rises through zero at 0.80 eV, but with an ε₂ of 27 that is too damped to count as a plasmon. The lowest zero that is sharp, or has little loss, is the plasmon at 10.26 eV.", "Up to 8 eV, the mean ε₂ of the transitions between bands has local peaks of 32 at 1.3 eV and 5.3 at 5.6 eV. It is already over 1 at 0.3 eV, the lowest energy that is looked at, so no onset is given. A clear window, in which it stays under 1 just above the plasmon, is looked for only where the plasmon lies under 5 eV.", "At 633 nm, depending on the polarisation, it reflects 64% across c and 61% along c, a contrast of 3 points.", "Between 0.5 and 5 eV, a small sphere of it in water absorbs with its most prominent peak at 4.56 eV, where its cross-section for each volume is 141 μm² per μm³ and ε is −3.6 + 2.8i for the polarisation that absorbs most. The sphere's plasmon needs ε₁ near −3.5 and a small ε₂.", "From 1.41 eV to 1.59 eV, ε₁ is negative for one polarisation and positive for another, and that is the widest of several such stretches. But to count as hyperbolic it has to be larger in size than ε₂ in both, and no such range is 0.05 eV wide. Within that stretch it comes nearest at 1.49 eV, where ε is −2.2 + 32i across c and 1.9 + 27i along c.", "The remaining notes are on the crystal's structure and ground state.", "The crystal's relaxation began in space group Pmmm with 4 atoms in the primitive cell, and ended within 0.03 Å of the higher symmetry of space group P4/mmm.", "Another structure of this formula, one built by analogy with a form of CaCeIn₂, in space group Fm-3m, lies 6 meV per atom below the crystal."]}, "run_times": {"this_property": ["r²SCAN single point with independent-particle optics (4 atoms, 486 k-points, 75 bands, k·p interpolation between the k-points): 46 s on 4 vCPUs (Intel Xeon)."]}}